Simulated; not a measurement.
{"material": "amorphous Sn₀.₆Ta₀.₄O₂.₂ on 4H-SiC", "family": "amorphous insulators on GaN and silicon carbide", "design": {"channel": "4H-SiC", "host": "Sn", "guest": "Ta", "share": 0.4, "nitrogen": 0}, "what": "one cell of amorphous Sn₀.₆Ta₀.₄O₂.₂", "formula": "Sn21Ta14O77", "method": "Quenched from the melt with the learned potential PET-MAD, which also gave the vibrations, and relaxed with its cell in r²SCAN (our DFT code). The gap with vibrations is from one snapshot, so its difference from the gap at rest is noisy. A gap is at Γ. It passes over one filled level for every 20 anions, and up to as many empty ones that are spread over fewer than ten atoms. The optical permittivity is from r²SCAN in VASP.", "check_against_measurements": {"summary": "Barriers for holes were compared with 18 photoemission values from three groups, mostly of simple oxides on GaN. A change of insulator within one group's values was 0.63 eV off, against 1.03 eV for predicting no change, but among the metal oxides alone it was hardly better than predicting no change. Barriers for electrons failed the same check (1.6 eV off, no better than no change), and oxynitrides, the interface's own dipole and the other properties are unchecked.", "properties": {"barrier for holes": {"bar": "missed, with an error in a change of 0.63 eV, where 0.5 was allowed and predicting no change gives 1.03", "least_change_taken_as_resolved": "0.65 eV"}}, "failed": {"barrier for electrons": "an error in a change of 1.63 eV, against a bar of 0.50 and 1.60 for predicting no change"}}, "known_limit": "Against 12 measured cases on GaN and SiC, ten of this method's conduction edges were within about 0.8 eV, as often high as low. MgO's was about 3 eV too low, and that of an oxide of Al and Ti 1.5 eV too high. So a change in the barrier for electrons between insulators was no better than predicting none.", "caveats": ["By our own rule, a cell is partly crystallised if its cations' strongest Bragg peak is over half a perfect crystal's. Glassy ones have 0.15 to 0.4 of it, and some lie between.", "The hybrid's gaps of these glasses can miss those of real films by about 2 eV either way. Silica's is 9.9 eV against a measured 8.9 (Afanas'ev and Stesmans, 2000), and MgO's barriers on GaN are 2.3 eV for holes and 0.1 for electrons, against a measured 1.2 and 2.8 (Supardan and colleagues, 2019)."], "quench_ps": 13.8, "partly_crystallised": false, "density_g_cm3": 5.907, "optical_permittivity_zz": 3.63, "gap_ev": {"r2scan": 2.702, "hse06": 3.748, "dielectric_dependent_pbe0": 4.74, "dielectric_dependent_pbe0_with_vibrations": 4.422}, "cations": {"Sn": {"anions_around": 5.381, "median_bond_angstrom": 2.043}, "Ta": {"anions_around": 5.571, "median_bond_angstrom": 1.945}}, "largest_force_left_ev_angstrom": 0.031, "structure_from_learned_potential": {"lattice_angstrom": [[12.154, 0.0, 0.0], [0.0, 12.154, 0.0], [0.0, 0.0, 12.154]], "sites_fractional": [["O", 0.701, 0.8608, 0.9514], ["O", 0.2297, 0.9645, 0.2496], ["O", 0.5454, 0.8228, 0.1017], ["Sn", 0.2062, 0.1254, 0.2197], ["O", 0.6838, 0.3678, 0.1037], ["Ta", 0.6885, 0.7634, 0.0745], ["Ta", 0.9962, 0.288, 0.0649], ["O", 0.8456, 0.0603, 0.7966], ["O", 0.1016, 0.982, 0.4641], ["O", 0.1312, 0.7523, 0.221], ["O", 0.7942, 0.4718, 0.7706], ["O", 0.5761, 0.575, 0.45], ["O", 0.7416, 0.6631, 0.9586], ["O", 0.251, 0.6123, 0.3527], ["O", 0.9697, 0.8781, 0.2917], ["Ta", 0.6925, 0.7612, 0.8267], ["Sn", 0.893, 0.4908, 0.2719], ["O", 0.4851, 0.789, 0.6288], ["O", 0.063, 0.1045, 0.6522], ["Ta", 0.614, 0.9927, 0.3641], ["O", 1.0, 0.4451, 0.8291], ["Sn", 0.2961, 0.3258, 0.0488], ["Sn", 0.6197, 0.4773, 0.7677], ["Sn", 0.4399, 0.1137, 0.9169], ["O", 0.7307, 0.4776, 0.3025], ["O", 0.9481, 0.2016, 0.4633], ["O", 0.8108, 0.8003, 0.1526], ["O", 0.3006, 0.5939, 0.1415], ["Sn", 0.651, 0.2662, 0.514], ["O", 0.3707, 0.3637, 0.6282], ["O", 0.1609, 0.5613, 0.5519], ["O", 0.2115, 0.4393, 0.7481], ["Sn", 0.8682, 0.3298, 0.8404], ["O", 0.0812, 0.6315, 0.8034], ["O", 0.0764, 0.9077, 0.7945], ["O", 0.6406, 0.4717, 0.9313], ["Ta", 0.3217, 0.5053, 0.2698], ["O", 0.262, 0.7397, 0.6804], ["Sn", 0.7588, 0.5078, 0.0425], ["O", 0.4469, 0.536, 0.7684], ["O", 0.4808, 0.9862, 0.2817], ["Sn", 0.0097, 0.601, 0.4794], ["O", 0.523, 0.3413, 0.8316], ["O", 0.6912, 0.715, 0.5548], ["O", 0.8419, 0.7183, 0.7705], ["Ta", 0.6212, 0.5792, 0.2924], ["Sn", 0.9259, 0.5756, 0.7373], ["Sn", 0.4705, 0.4539, 0.5119], ["Sn", 0.368, 0.3874, 0.7961], ["O", 0.2913, 0.4519, 0.9344], ["O", 0.9108, 0.6537, 0.3493], ["O", 0.5247, 0.7749, 0.8616], ["Ta", 0.1966, 0.7069, 0.0962], ["O", 0.4053, 0.6197, 0.5476], ["Sn", 0.2578, 0.6906, 0.502], ["Ta", 0.8135, 0.7958, 0.6076], ["O", 0.6927, 0.7121, 0.3235], ["O", 0.5571, 0.1704, 0.0117], ["O", 0.6406, 0.6136, 0.1323], ["O", 0.8761, 0.3999, 0.9913], ["O", 0.1956, 0.1874, 0.3662], ["O", 0.4755, 0.511, 0.2702], ["O", 0.7184, 0.259, 0.8709], ["O", 0.6494, 0.1309, 0.4122], ["Ta", 0.1367, 0.4918, 0.8904], ["Sn", 0.4189, 0.6963, 0.7459], ["O", 0.531, 0.3279, 0.4294], ["O", 0.4752, 0.7459, 0.351], ["O", 0.3659, 0.9755, 0.9465], ["O", 0.0723, 0.1732, 0.1353], ["O", 0.1084, 0.3014, 0.5508], ["O", 0.9258, 0.6813, 0.5978], ["O", 0.126, 0.585, 0.0125], ["Sn", 0.167, 0.7745, 0.8213], ["O", 0.6306, 0.6399, 0.7507], ["Ta", 0.9292, 0.3336, 0.5441], ["O", 0.5971, 0.413, 0.6191], ["O", 0.3073, 0.17, 0.1018], ["O", 0.916, 0.9202, 0.6308], ["O", 0.3227, 0.7332, 0.8863], ["O", 0.0994, 0.7427, 0.4653], ["O", 0.8997, 0.281, 0.6854], ["O", 0.8284, 0.8446, 0.4621], ["Ta", 0.586, 0.3242, 0.9957], ["O", 0.3336, 0.2401, 0.8895], ["O", 0.9423, 0.3541, 0.1936], ["Sn", 0.2222, 0.4112, 0.5703], ["O", 0.8706, 0.5756, 0.1375], ["Ta", 0.9783, 0.0089, 0.7313], ["O", 0.6855, 0.1633, 0.6301], ["O", 0.9497, 0.2163, 0.9349], ["O", 0.1214, 0.3602, 0.0002], ["O", 0.3313, 0.8069, 0.122], ["O", 0.1462, 0.8002, 0.9825], ["Sn", 0.4277, 0.8323, 0.9849], ["Sn", 0.0953, 0.1389, 0.4869], ["Ta", 0.5461, 0.7344, 0.4977], ["Sn", 0.1219, 0.8687, 0.3515], ["O", 0.7325, 0.935, 0.2917], ["Sn", 0.694, 0.1224, 0.782], ["O", 0.7874, 0.352, 0.4922], ["O", 0.2555, 0.3814, 0.1994], ["O", 0.9813, 0.4524, 0.4051], ["O", 0.5481, 0.0601, 0.8069], ["O", 0.5862, 0.8925, 0.4742], ["O", 0.7133, 0.8668, 0.7137], ["Sn", 0.3786, 0.8593, 0.2753], ["O", 0.3222, 0.4292, 0.4307], ["O", 0.2824, 0.8327, 0.409], ["Ta", 0.8397, 0.8035, 0.3119], ["O", 0.9692, 0.483, 0.6065], ["O", 0.455, 0.3679, 0.0583]]}, "structure_after_r2scan": {"lattice_angstrom": [[12.195, 0.419, -0.137], [0.419, 11.998, 0.235], [-0.137, 0.235, 12.046]], "sites_fractional": [["O", 0.7034, 0.8543, 0.9562], ["O", 0.2263, 0.9634, 0.245], ["O", 0.5529, 0.8112, 0.0968], ["Sn", 0.2173, 0.1307, 0.2338], ["O", 0.6912, 0.3456, 0.1081], ["Ta", 0.7017, 0.7441, 0.0888], ["Ta", 0.0022, 0.2973, 0.0744], ["O", 0.8574, 0.0535, 0.8074], ["O", 0.1028, 0.9843, 0.4597], ["O", 0.1247, 0.7623, 0.2144], ["O", 0.7893, 0.4695, 0.7711], ["O", 0.5849, 0.5786, 0.4528], ["O", 0.7252, 0.6529, 0.9559], ["O", 0.252, 0.6164, 0.3525], ["O", 0.9631, 0.9006, 0.2943], ["Ta", 0.6821, 0.7704, 0.8321], ["Sn", 0.8862, 0.5152, 0.2724], ["O", 0.4698, 0.7972, 0.6206], ["O", 0.0703, 0.0992, 0.6518], ["Ta", 0.5992, 0.9983, 0.3514], ["O", 0.9971, 0.4467, 0.8372], ["Sn", 0.3034, 0.3231, 0.0584], ["Sn", 0.6165, 0.4746, 0.7706], ["Sn", 0.45, 0.1069, 0.916], ["O", 0.7299, 0.4922, 0.3078], ["O", 0.959, 0.2122, 0.4568], ["O", 0.8275, 0.8141, 0.1368], ["O", 0.295, 0.5857, 0.1422], ["Sn", 0.6573, 0.2603, 0.5143], ["O", 0.378, 0.359, 0.6362], ["O", 0.1606, 0.5591, 0.5521], ["O", 0.2102, 0.4298, 0.7535], ["Sn", 0.8719, 0.3232, 0.843], ["O", 0.0828, 0.6285, 0.7973], ["O", 0.0685, 0.8887, 0.7743], ["O", 0.6312, 0.4589, 0.934], ["Ta", 0.3227, 0.4991, 0.279], ["O", 0.2662, 0.7314, 0.6773], ["Sn", 0.7434, 0.494, 0.0465], ["O", 0.4427, 0.5287, 0.7701], ["O", 0.4631, 0.9905, 0.2714], ["Sn", 0.0079, 0.61, 0.4817], ["O", 0.5269, 0.3261, 0.8378], ["O", 0.6863, 0.7181, 0.5619], ["O", 0.8259, 0.7128, 0.7665], ["Ta", 0.6092, 0.5935, 0.288], ["Sn", 0.9173, 0.5732, 0.7382], ["Sn", 0.4738, 0.4557, 0.517], ["Sn", 0.3709, 0.3825, 0.8041], ["O", 0.2923, 0.4521, 0.9406], ["O", 0.913, 0.6691, 0.3408], ["O", 0.5202, 0.8, 0.8515], ["Ta", 0.1936, 0.7077, 0.0947], ["O", 0.4113, 0.6178, 0.5463], ["Sn", 0.2557, 0.6875, 0.5048], ["Ta", 0.805, 0.8075, 0.6044], ["O", 0.695, 0.7241, 0.2686], ["O", 0.5706, 0.1485, 0.0136], ["O", 0.6192, 0.5944, 0.1258], ["O", 0.8711, 0.3973, 0.9945], ["O", 0.2214, 0.1787, 0.3853], ["O", 0.4737, 0.5117, 0.2789], ["O", 0.7278, 0.249, 0.8727], ["O", 0.6322, 0.1285, 0.4132], ["Ta", 0.1353, 0.4921, 0.8934], ["Sn", 0.4319, 0.6958, 0.7471], ["O", 0.5352, 0.3334, 0.43], ["O", 0.4865, 0.7388, 0.3393], ["O", 0.3697, 0.978, 0.9508], ["O", 0.0729, 0.1799, 0.162], ["O", 0.1138, 0.3014, 0.5547], ["O", 0.9261, 0.6935, 0.5996], ["O", 0.1215, 0.5907, 0.0116], ["Sn", 0.1739, 0.7625, 0.8141], ["O", 0.6071, 0.6437, 0.7543], ["Ta", 0.9305, 0.339, 0.5427], ["O", 0.6005, 0.4055, 0.6253], ["O", 0.3123, 0.1651, 0.1125], ["O", 0.8978, 0.9355, 0.6143], ["O", 0.3343, 0.7268, 0.8847], ["O", 0.097, 0.7476, 0.4627], ["O", 0.9108, 0.2814, 0.6877], ["O", 0.8067, 0.8436, 0.4516], ["Ta", 0.5921, 0.3048, 0.9999], ["O", 0.3376, 0.2368, 0.8965], ["O", 0.9568, 0.3894, 0.1923], ["Sn", 0.2258, 0.4043, 0.5785], ["O", 0.8348, 0.5954, 0.1304], ["Ta", 0.9757, 0.0052, 0.7178], ["O", 0.7088, 0.1537, 0.6303], ["O", 0.9672, 0.219, 0.9457], ["O", 0.1268, 0.3604, 0.0103], ["O", 0.3319, 0.7984, 0.1214], ["O", 0.1549, 0.8044, 0.971], ["Sn", 0.4282, 0.8257, 0.9867], ["Sn", 0.1059, 0.1403, 0.4916], ["Ta", 0.5426, 0.7352, 0.5008], ["Sn", 0.1198, 0.8737, 0.3464], ["O", 0.72, 0.9513, 0.2725], ["Sn", 0.7015, 0.1132, 0.7863], ["O", 0.7861, 0.3495, 0.4924], ["O", 0.2644, 0.3731, 0.2107], ["O", 0.9751, 0.4633, 0.4095], ["O", 0.553, 0.064, 0.7984], ["O", 0.5775, 0.8904, 0.4592], ["O", 0.7068, 0.8792, 0.7142], ["Sn", 0.3741, 0.8574, 0.272], ["O", 0.3232, 0.4269, 0.4384], ["O", 0.2857, 0.8279, 0.4093], ["Ta", 0.8374, 0.8273, 0.2953], ["O", 0.9644, 0.4881, 0.6075], ["O", 0.4626, 0.3509, 0.0657]]}, "run_times": ["r²SCAN and HSE06 on the channel's crystal in our DFT code (8 atoms): 8 s on 16 vCPUs (Intel Xeon).", "melt, quench and vibrations of the glass with PET-MAD, 6 runs (112 atoms): 1,865 to 2,452 s each on 4 vCPUs (AMD EPYC).", "r²SCAN relaxation of the glass in our DFT code, 6 runs (112 atoms): 153 to 952 s each on 16 vCPUs (AMD EPYC, Intel Xeon).", "levels of the glass in our DFT code, once with HSE06 and twice with dielectric-dependent PBE0, 6 runs (112 atoms): 381 to 1,181 s each on 16 vCPUs (AMD EPYC, Intel Xeon).", "melt and quench of the insulator on the channel with PET-MAD, 10 runs (276 atoms): 595 to 3,825 s each on 16 vCPUs (AMD EPYC, Intel Xeon).", "r²SCAN relaxation of the stack in our DFT code, 10 runs (372 atoms): 335 to 848 s each on 16 vCPUs (Intel Xeon)."]}